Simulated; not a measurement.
{"material": "amorphous Sc₀.₉Si₀.₁O₁.₅₅ on SiGe₃", "family": "amorphous insulators on silicon, germanium and other cubic channels", "design": {"channel": "SiGe3", "host": "Sc", "guest": "Si", "share": 0.1, "nitrogen": 0}, "what": "band alignment of amorphous Sc₀.₉Si₀.₁O₁.₅₅ and SiGe₃(001), as the mean of 10 stacks", "method": "A stack is periodic, with two abrupt interfaces on SiGe₃(001), and has no native oxide, interlayer or hydrogen. No fixed charge is added. The insulator has just enough extra anions to take the electrons of the faces' cut bonds. The channel is an unstrained, ordered cell of eight atoms, and not a random alloy. The insulator was melted and quenched between the faces by the learned potential PET-MAD, with every mass set to 25 u, under restraints that keep the channel whole, its back bonds free of anions, the anions apart and the film unpolarised. Then r²SCAN relaxed it for up to about eight steps at one k-point, with the channel's inner planes held, and lined up the two sides by the potentials at their atoms. The insulator's edges are medians over 6 cells of the glass alone, which PET-MAD quenched and r²SCAN relaxed. They are from PBE0 with 1/ε∞ of exact exchange, in one snapshot of PET-MAD's zero-point and 300 K vibrations. The channel's edges are HSE06's at r²SCAN's lattice, with the valence edge raised as spin–orbit coupling raises r²SCAN's. The code is our DFT code, but for the channel's lattice and spin–orbit shift and the glass's ε∞, which are VASP's. VASP is version 6.6.1, in our patched build r9 for the channel, and our patched build r10 for the permittivity. Stacks and cells of the glass are tested by their structures, with limits of our own, and those that fail are left out of the means. A stack fails if no chain of bonds leads through its insulator, if it holds a molecule of N₂, or if it partly crystallised. A cell of the glass fails for either of the last two reasons, and also counts as partly crystallised if neighbouring cations' bond-order vectors q₆ overlap by over 0.5 on average. One with a bond between two anions is also run in r²SCAN on 2×2×2 k-points, and fails unless it has a gap of at least 0.5 eV there. Any that fail several tests are counted under only one. The method's own check against measurements was made without these tests. In 1 of the 6 cells of the glass that count, the conduction edge passes over a different number of empty levels in the snapshot than at rest, so its shift with the vibrations is partly a change of level. PET-MAD gives forces in two ways, as the gradient of its energy and by a quicker direct prediction, which needn't agree with it. The glass alone was quenched with the gradient. The stacks, and the glasses in the method's own check against measurements, were quenched with the direct forces. On average, the middles of the stacks' films are 90% as dense as the glass. In 3 of the 10 stacks that count, the potential bends inside the channel as if that had lost electrons to the film. The optical permittivity is from r²SCAN in VASP.", "check_against_measurements": {"summary": "This method failed its check, against internal photoemission from one group on 12 channels and photoemission from seven groups on silicon. Between channels, a change in the insulator's conduction edge over the channel's valence edge was 0.68 eV off (root mean square), where 0.5 was allowed and predicting no change gives 0.70. A change of insulator was 0.69 eV off for electrons, against 0.64, and 0.87 for holes, against 0.92. Without silica, both were about twice as far off as predicting no change. Against internal photoemission, the conduction edges of insulators other than silica lay 0.5 eV too low on silicon, on average, and 0.5 eV too high on germanium. Barriers for holes were 0.7 eV too high on average, and Al₂O₃'s and HfO₂'s on silicon 0.9 to 2.3 eV too high. Nine of the alloy channels weren't compared, SiGe among them. The channel's gap, which the barrier for electrons subtracts, is unchecked, as are the density, the permittivity and the bonds.", "properties": {}}, "caveats": ["The potential feels no long-range field, and it sets where the ions near the interface end up, and so the interface's dipole. Melting eight pairs again in r²SCAN moved their mean barriers by up to 0.7 eV, and the standard errors leave that out.", "A stack has a gap if r²SCAN gives it over 0.3 eV at its one k-point. The others are averaged in, and the mean is unsound if they are the majority.", "By our own rule, a cell is partly crystallised if its cations' strongest Bragg peak is over half a perfect crystal's. Glassy ones have 0.15 to 0.4 of it, and some lie between.", "The hybrid's gaps of these glasses can miss those of real films by about 2 eV either way. Silica's is 9.9 eV against a measured 8.9 (Afanas'ev and Stesmans, 2000)."], "percent_of_stacks_with_a_gap": 80.0, "channel_gap_ev": 0.817, "values": {"electron_barrier_ev": 2.643, "hole_barrier_ev": 2.581, "insulator_gap_ev": 6.042, "density_g_cm3": 3.573, "optical_permittivity": 3.965}, "standard_errors_of_sampling": {"electron_barrier_ev": 0.093, "hole_barrier_ev": 0.102, "insulator_gap_ev": 0.071, "density_g_cm3": 0.018, "optical_permittivity": 0.026}, "standard_deviation_between_stacks_ev": 0.269, "with_the_glass_edges_from": {"r2scan": {"electron_barrier_ev": 1.828, "hole_barrier_ev": 1.641}, "hse06": {"electron_barrier_ev": 2.343, "hole_barrier_ev": 2.308}, "dielectric_dependent_pbe0_at_rest": {"electron_barrier_ev": 2.719, "hole_barrier_ev": 2.715}}, "tests_of_the_structures": {"stacks": {"calculated": 10, "passed": 10}, "cells_of_the_glass": {"calculated": 6, "passed": 6}}, "definitions": "The barrier for holes is the channel's valence edge less the insulator's, and that for electrons is the insulator's conduction edge less the channel's. By our own rule, the glass's valence edge passes over one filled level for every 20 anions, which in oxides usually puts it 0.2 to 0.7 eV under the highest, and with nitrogen can put it further. Its conduction edge passes over up to as many empty levels that are spread over fewer than ten atoms.", "run_times": ["r²SCAN and HSE06 on the channel's crystal in our DFT code (8 atoms): 227 s on 16 vCPUs (AMD EPYC).", "melt and quench of the insulator on the channel with PET-MAD, 10 runs (234 atoms): 525 to 1,523 s each on 16 vCPUs (AMD EPYC, Intel Xeon).", "r²SCAN relaxation of the stack in our DFT code, 10 runs (234 atoms): 217 to 832 s each on 16 vCPUs (AMD EPYC, Intel Xeon).", "melt, quench and vibrations of the glass with PET-MAD, on its energy's gradient, 6 runs (107 atoms): 3,267 to 3,553 s each on 4 vCPUs (AMD EPYC).", "r²SCAN relaxation of the glass in our DFT code, 6 runs (107 atoms): 120 to 359 s each on 16 vCPUs (AMD EPYC, Intel Xeon).", "levels of the glass in our DFT code, once with HSE06 and twice with dielectric-dependent PBE0, 6 runs (107 atoms): 250 to 1,252 s each on 16 vCPUs (AMD EPYC, Intel Xeon)."]}